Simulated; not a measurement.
{"formula": "SrS2O7", "space_group": "P-1", "property": "relaxed structure and formation energy", "method": {"name": "r²SCAN", "program": "dft", "known_error": "On oxides and halides in our tests, it missed measured formation enthalpies by 0.07 eV per atom and volumes by 1% on average. Its competing phases and elements may have used any of our builds. Put on one zero, their energies agreed within 0.13 meV per atom in nine of ten, but about one magnetic run in fifty ended in another state."}, "notes": ["The hull is built from a list of measured and predicted phases of these elements, in the same method. Most of those were relaxed by a learned potential and then loosely by DFT, which in a few left the potential's cell as it was.", "A label such as Sr1 counts that element's sites, in the structure's order.", "The formation energy is relative to fcc Sr (ferromagnetic in r²SCAN, unlike the real metal; the moments lower that metal by about 8 meV per Sr atom), orthorhombic S₈ and O₂ molecules.", "Our list of phases has no other structure of this formula, so none was compared.", "The gap in r²SCAN is typically 20 to 30% too narrow, by our tests."], "structure": {"cell": {"a": 5.542, "b": 7.751, "c": 9.45, "alpha": 93.94, "beta": 97.18, "gamma": 109.27}, "sites": [["Sr", "1a", 0, 0, 0], ["Sr", "1h", 0.5, 0.5, 0.5], ["S", "2i", 0.0018, 0.6485, 0.2661], ["S", "2i", 0.3262, 0.7289, 0.8148], ["O", "2i", 0.0764, 0.7949, 0.1769], ["O", "2i", 0.1439, 0.3187, 0.6245], ["O", "2i", 0.122, 0.8065, 0.8165], ["O", "2i", 0.2072, 0.5814, 0.3176], ["O", "2i", 0.2034, 0.5169, 0.8519], ["O", "2i", 0.407, 0.7169, 0.6756], ["O", "2i", 0.4637, 0.1958, 0.0665]], "relaxed_in": "r²SCAN", "before_relaxation": {"source": "a guess, made by putting other elements into another crystal's structure, and relaxing or resizing it with learned potentials", "space_group": "P-1", "cell": {"a": 5.54, "b": 7.781, "c": 9.348, "alpha": 92.44, "beta": 95.53, "gamma": 108.68}, "sites": [["Sr", "1a", 0, 0, 0], ["Sr", "1h", 0.5, 0.5, 0.5], ["S", "2i", 0.0023, 0.6291, 0.256], ["S", "2i", 0.3358, 0.7427, 0.8062], ["O", "2i", 0.0721, 0.771, 0.1585], ["O", "2i", 0.1345, 0.3313, 0.6292], ["O", "2i", 0.1375, 0.8261, 0.8098], ["O", "2i", 0.2074, 0.5602, 0.3038], ["O", "2i", 0.2089, 0.5338, 0.8512], ["O", "2i", 0.4145, 0.7278, 0.6642], ["O", "2i", 0.4548, 0.1875, 0.0798]]}}, "values": {"formation_energy_eV_per_atom": -1.922, "energy_above_hull_meV_per_atom": 16, "cohesive_energy_eV_per_atom": 4.68, "band_gap_eV": 6.36, "gap_is_direct": false, "least_direct_gap_eV": 6.38, "density_g_per_cm3": 2.32, "volume_Å3_per_atom": 18.88, "magnetic_order": "none", "dimensions_of_bonding": 3, "is_polar": false, "nearest_neighbours_Å": {"S–O": 1.44, "Sr–O": 2.48}, "neighbours": {"Sr1 and Sr2": "6 O at 2.48 to 2.51 Å [SrO₆ octahedron, angles 72 to 108°]", "S1 and S2": "4 O (3 at 1.44 to 1.45 and 1 at 1.64 Å)", "O1, O2, O3, O4, O6 and O7": "1 S at 1.44 to 1.45 Å and 1 Sr at 2.48 to 2.51 Å", "O5": "2 S at 1.64 Å (122° apart)"}, "lowest_mixture_of_other_formulas": [{"formula": "SrS3O10", "space_group": "P2_1/c", "share_of_atoms": 0.7, "formation_energy_eV_per_atom": -1.731, "structure_is_by_analogy": true}, {"formula": "SrSO4", "space_group": "Pnma", "share_of_atoms": 0.3, "formation_energy_eV_per_atom": -2.422, "structure_is_from": "the Materials Project"}], "energy_above_that_mixture_meV_per_atom": 16}, "notes_on_the_results": {"notes": ["DFT reaches this structure both by itself and after a learned potential has taken the relaxation's first steps. No distortion of lower symmetry was looked for, except any that an order of spins or orbitals brings, so the crystal may be unstable against one.", "Through its 6 O, each Sr shares corners with 6 S. Through its 4 O, each S shares corners with 3 Sr and 1 S (S–O–S 122°).", "No moments survive from a start with parallel spins.", "The band gap is indirect, from the zone-boundary point k = (0, 0.5, 0) to Γ. The least direct gap lies at Γ. Here k is in the reciprocal axes of the conventional cell."]}, "run_times": {"relaxation_and_ground_state": ["The learned potential PET-MAD, first guess at the structure, which DFT may not use (20 atoms): 21 s on 4 vCPUs (AMD EPYC).", "r²SCAN single point, 3 runs (20 atoms): from 8 s (24 k-points, spin-polarised) to 16 s (112 k-points) on 16 vCPUs (AMD EPYC), summing to 34 s.", "r²SCAN relaxation, 2 runs (20 atoms, 24 k-points): 16 s (7 steps) and 17 s (11 steps) on 16 vCPUs (AMD EPYC).", "r²SCAN single point with band energies, 2 runs (20 atoms, 24 k-points): 13 s (bands at 37 k-points) and 15 s (bands at 110 k-points) on 16 vCPUs (AMD EPYC).", "Together these used 27 vCPU-minutes."]}}